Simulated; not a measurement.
{"formula": "C8H17Cl4N3O4Sn", "space_group": "Ima2", "property": "relaxed structure and formation energy", "method": {"name": "r²SCAN+rVV10", "program": "dft", "known_error": "On molecular and organic crystals with hydrogen in our tests, none with a Hubbard U, it put 14 formation energies 0.1 eV per atom below their measured enthalpies, and made volumes 5% too small, on average. Its competing phases and elements may have used any of our builds. Put on one zero, their energies agreed within 0.13 meV per atom in nine of ten, but about one magnetic run in fifty ended in another state."}, "notes": ["A learned potential took the relaxation's first steps, and DFT finished it. No distortion of lower symmetry was looked for, except any that an order of spins or orbitals brings, so the crystal may be unstable against one.", "The values with spin–orbit coupling rest on a further run, with no atom moved. All the others leave it out.", "The hull is built from a list of measured and predicted phases of these elements, in the same method. Most of those were relaxed by a learned potential and then loosely by DFT, which in a few left the potential's cell as it was.", "The formation energy leaves out zero-point energy, which matters with so much hydrogen, and in our tests those of compounds rich in N–H bonds lay 0.06 to 0.19 eV per atom below their measured enthalpies.", "The cohesive energy is relative to free atoms, and not to free molecules.", "An organic compound can lie far above the hull and still keep, since its bonds change only over high barriers.", "The groups are judged by their atoms' distances, and leave out bonds to metals.", "A label such as N1 counts that element's sites, in the structure's order.", "Our list of phases has no other structure of this formula, so none was compared.", "In a crystal of molecules, the gap in r²SCAN+rVV10 was typically 35 to 45% narrower than by G₀W₀ in our tests."], "values": {"formation_energy_eV_per_atom": -0.566, "energy_above_hull_meV_per_atom": 160, "cohesive_energy_eV_per_atom": 4.24, "band_gap_eV": 4.09, "gap_is_direct": false, "least_direct_gap_eV": 4.1, "density_g_per_cm3": 1.97, "volume_Å3_per_atom": 10.92, "magnetic_order": "none", "formation_energy_with_spin_orbit_eV_per_atom": -0.565, "band_gap_with_spin_orbit_eV": 4.09, "least_direct_gap_with_spin_orbit_eV": 4.1, "covalent_groups_of_non_metals_per_formula_unit": {"C4H5NO4": 1, "C4H12N2": 1}, "dimensions_of_bonding": 0, "is_polar": true, "nearest_neighbours_Å": {"N–H": 1.03, "H–C": 1.09, "C–O": 1.22, "H–Cl": 2.05, "Sn–O": 2.11, "Sn–Cl": 2.38}, "neighbours": {"N1": "1 H at 1.03 Å, 2 C at 1.47 Å (C–N–C 115°) and 1 Sn at 2.25 Å", "N2": "2 H at 1.03 and 1.05 Å (107° apart) and 2 C at 1.49 Å (C–N–C 111°)", "H1 and H8": "1 N at 1.03 to 1.05 Å, facing 1 Cl at 2.05 to 2.19 Å (N–H···Cl 172 to 173°)", "H2, H3, H4, H5, H7 and H9": "1 C at 1.09 Å", "H6": "1 N at 1.03 Å, facing 1 O at 1.86 Å (N–H···O 171°)", "Sn": "2 O at 2.11 Å, 1 N at 2.25 Å and 3 Cl (1 at 2.38 and 2 at 2.39 Å) [SnO₂NCl₃ octahedron, angles 78 to 100°]", "C1, C2 and C4": "2 H at 1.09 Å (107 to 109° apart), 1 N at 1.47 to 1.49 Å and 1 C at 1.51 to 1.52 Å (N–C–C 110 to 114°)", "C3": "2 O at 1.22 and 1.30 Å (122° apart) and 1 C at 1.52 Å", "O1": "1 C at 1.22 Å", "O2": "1 C at 1.30 Å and 1 Sn at 2.11 Å (C–O–Sn 118°)", "Cl1": "2 H at 2.05 Å (101° apart)", "Cl2 and Cl3": "1 Sn at 2.38 to 2.39 Å"}, "lowest_mixture_of_other_formulas": [{"formula": "NH4Cl", "space_group": "P-43m", "share_of_atoms": 0.486, "formation_energy_eV_per_atom": -0.706, "structure_is_from": "the Materials Project"}, {"formula": "C", "share_of_atoms": 0.216}, {"formula": "SnCl4·8H2O", "space_group": "C2/c", "share_of_atoms": 0.196, "formation_energy_eV_per_atom": -1.125, "structure_is_from": "the Materials Project"}, {"formula": "SnO2", "space_group": "P4_2/mnm", "share_of_atoms": 0.061, "formation_energy_eV_per_atom": -1.953, "structure_is_from": "the Materials Project"}, {"formula": "H2O", "space_group": "R-3", "share_of_atoms": 0.041, "formation_energy_eV_per_atom": -1.067, "structure_is_from": "the Materials Project"}], "energy_above_that_mixture_meV_per_atom": 160}, "structure": {"cell": {"a": 13.884, "b": 9.837, "c": 11.836}, "sites": [["N", "4b", 0.25, 0.0985, 0], ["N", "8c", 0.0731, 0.6025, 0.0566], ["H", "4b", 0.25, 0.2013, 0.0178], ["H", "8c", 0.0454, 0.1421, 0.4526], ["H", "8c", 0.0456, 0.1424, 0.6605], ["H", "8c", 0.0598, 0.5949, 0.2347], ["H", "8c", 0.0604, 0.5945, 0.8795], ["H", "8c", 0.0948, 0.703, 0.057], ["H", "8c", 0.1051, 0.137, 0.9593], ["H", "8c", 0.1358, 0.5429, 0.0573], ["H", "8c", 0.1713, 0.0628, 0.8486], ["Sn", "4b", 0.25, 0.513, 0.6659], ["C", "8c", 0.016, 0.5734, 0.1604], ["C", "8c", 0.016, 0.5732, 0.953], ["C", "8c", 0.1192, 0.5748, 0.4758], ["C", "8c", 0.1606, 0.0618, 0.94], ["O", "8c", 0.0588, 0.6315, 0.4175], ["O", "8c", 0.1487, 0.6253, 0.5715], ["Cl", "4b", 0.25, 0.0878, 0.5768], ["Cl", "4b", 0.25, 0.6855, 0.8066], ["Cl", "8c", 0.1221, 0.1268, 0.2347]], "relaxed_in": "r²SCAN+rVV10", "before_relaxation": {"source": "a measured one from the Crystallography Open Database", "space_group": "Ima2", "cell": {"a": 13.972, "b": 9.84, "c": 11.952}, "sites": [["N", "4b", 0.25, 0.0994, 0], ["N", "8c", 0.0721, 0.6019, 0.0533], ["H", "4b", 0.25, 0.1921, 0.015], ["H", "8c", 0.0401, 0.1342, 0.4477], ["H", "8c", 0.0413, 0.1328, 0.6572], ["H", "8c", 0.0548, 0.5914, 0.2222], ["H", "8c", 0.0563, 0.5911, 0.8841], ["H", "8c", 0.0904, 0.6917, 0.0535], ["H", "8c", 0.1124, 0.1352, 0.9531], ["H", "8c", 0.1266, 0.5494, 0.0534], ["H", "8c", 0.1746, 0.0635, 0.8575], ["Sn", "4b", 0.25, 0.5139, 0.6607], ["C", "8c", 0.0156, 0.5729, 0.1549], ["C", "8c", 0.0163, 0.5734, 0.9509], ["C", "8c", 0.12, 0.5736, 0.4724], ["C", "8c", 0.161, 0.0641, 0.9388], ["O", "8c", 0.0621, 0.6299, 0.4141], ["O", "8c", 0.1501, 0.6239, 0.5673], ["Cl", "4b", 0.25, 0.0851, 0.5723], ["Cl", "4b", 0.25, 0.6865, 0.7968], ["Cl", "8c", 0.1248, 0.1239, 0.2309]]}}, "measured": ["Measured at 150 K: a = 13.972 Å, b = 9.840 Å and c = 11.952 Å (Arjmand et al., RSC Adv., 2015; COD 7219485). The relaxed volume is 1.6% smaller. In the measured cell, the relaxed fractional coordinates put every atom but H within 0.08 Å of its measured place, and every H within 0.16 Å. A measured place of H is often rough, above all where it was found with X-rays, which hardly see H and put it too near the atom that it is bonded to."], "notes_on_the_results": {"notes": ["The strongest bonds, judged by their lengths, form separate SnC₄O₄NH₅Cl₃ and C₄H₁₂N₂ groups and single Cl atoms, and the shortest contact between those is H–O at 1.86 Å. Between atoms other than H it is N–O at 2.88 Å.", "The formation energy is relative to N₂ molecules, H₂ molecules, grey Sn, graphite, O₂ molecules and Cl₂ molecules.", "No moments survive from a start with parallel spins.", "The band gap is indirect, from the zone-boundary point k = (0.5, 0.5, 0) to a point near k = (0, 0.24, 0). At their nearest, the two edges' k-points lie 0.28 Å⁻¹ apart. The least direct gap lies at a point near k = (0, 0.31, 0). Here k is in the reciprocal axes of the conventional cell."]}, "run_times": {"relaxation_and_ground_state": ["The learned potential PET-MAD, first guess at the structure, which DFT may not use (74 atoms): 35 s on 4 vCPUs (AMD EPYC).", "r²SCAN+rVV10 single point, 2 runs (74 atoms): 15 s (2×2×2 k-mesh) and 27 s (16 k-points, spin-polarised) on 16 vCPUs (Intel Xeon).", "r²SCAN+rVV10 relaxation, 2 runs (74 atoms): 22 s (48 k-points, 2 steps) and 35 s (16 k-points, 10 steps) on 16 vCPUs (AMD EPYC).", "r²SCAN+rVV10 single point with band energies, 2 runs (74 atoms, 16 k-points): 23 s (bands at 28 k-points) and 45 s (bands at 39 k-points) on 16 vCPUs (AMD EPYC).", "r²SCAN+rVV10+SOC single point with band energies (74 atoms, 2×2×2 k-mesh, bands at 12 k-points): 28 s on 16 vCPUs (AMD EPYC).", "Together these used 54 vCPU-minutes."]}}